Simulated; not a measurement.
{"formula": "RbUS3", "space_group": "Pm-3m", "property": "electric field gradients and quadrupole couplings", "method": {"name": "r²SCAN+rVV10", "program": "dft", "known_error": "In our tests on 74 crystals, none a known magnet or with a U, 83 quadrupole couplings lay typically 10% from the measured ones, but small ones can be far off, and in four salts with nearly degenerate d orbitals Fe's Mössbauer splittings were mostly 1.6 to 3 times too large."}, "notes": ["The gradients are for atoms at rest. Vzz is the tensor's principal value of largest size. A coupling is the size of eQVzz/h, for the isotope's tabulated quadrupole moment Q (Stone, IAEA, INDC(NDS)-0833, 2021).", "Spin–orbit coupling is left out, which can move the gradients at and beside U. In our tests it moved some heavy elements' by next to nothing, and Bi's in Bi₂Se₃ by over half.", "The gradients are those of the magnetic state, whose order, uneven filling of the orbitals or slight distortion can give a site a gradient or an asymmetry that the structure's symmetry forbids. Where it makes a site's atoms differ, the largest is given. An NQR line leaves out the hyperfine field of that order, which would split it.", "The remaining notes are on the crystal's structure and ground state.", "A partly filled 5f shell has several states in r²SCAN, and a calculation can end in one that is up to 0.1 eV per atom above the lowest, with another gap and another ranking of the magnetic orders.", "The ground state's moments on uranium are the spins alone, without the orbital moments that spin–orbit coupling brings. The real moments on uranium, and their order, may be quite different, or they may vanish.", "r²SCAN puts the filled 5f levels of uranium too high and the empty ones too low, so the real gap may be much wider than r²SCAN's.", "r²SCAN+rVV10 can choose the wrong magnetic order, or give one to a crystal that really has none."], "structure": {"cell": {"a": 5.185}, "sites": [["Rb", "1a", 0, 0, 0], ["U", "1b", 0.5, 0.5, 0.5], ["S", "3c", 0, 0.5, 0.5]], "relaxed_in": "r²SCAN+rVV10", "starting_structure": "a calculated one from the Alexandria database"}, "values": {"sites": {"Rb": {"Vzz_1e21_V_per_m2": 0.0}, "U": {"Vzz_1e21_V_per_m2": 0.0}, "S": {"Vzz_1e21_V_per_m2": 0.183, "asymmetry": 0.0, "Vzz_axis": "along ⟨100⟩ (towards a neighbouring U)", "isotope": "33S", "quadrupole_coupling_size_MHz": 0.307, "highest_NQR_line_MHz": 0.154}}}, "ground_state": {"method": "r²SCAN+rVV10", "program": "dft", "energy_above_hull_meV_per_atom": 0, "magnetic_order": "antiferromagnetic"}, "notes_on_the_results": {"notes": ["Among the atoms of S, Vzz lies along 3 different directions.", "By Löwdin's projections, S's p orbital along the axis of Vzz holds 1.42 electrons, and the two across it 1.57 each on average. These counts move charge from anions to cations, so they compare only between sites with like neighbours, and to about 0.03 electron. In our tests an imbalance of under 0.2 electron followed the gradient poorly."]}, "run_times": {"this_property": ["r²SCAN+rVV10 single point with electric field gradients (10 atoms, 5×5×5 k-mesh, spin-polarised): 46 s on 4 vCPUs (Intel Xeon).", "r²SCAN+rVV10 single point (10 atoms, 5×5×5 k-mesh, spin-polarised): 44 s on 4 vCPUs (Intel Xeon).", "Together these used 6.0 vCPU-minutes."]}}